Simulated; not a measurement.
{"formula": "LaMnRuAs2", "space_group": "I-4m2", "property": "electric field gradients and quadrupole couplings", "method": {"name": "r²SCAN", "program": "dft", "known_error": "In our tests on 74 crystals, none a known magnet or with a U, 83 quadrupole couplings lay typically 10% from the measured ones, but small ones can be far off, and in four salts with nearly degenerate d orbitals Fe's Mössbauer splittings were mostly 1.6 to 3 times too large."}, "notes": ["The gradients are for atoms at rest. Vzz is the tensor's principal value of largest size. A coupling is the size of eQVzz/h, for the isotope's tabulated quadrupole moment Q (Stone, IAEA, INDC(NDS)-0833, 2021).", "The gradients are those of the magnetic state, whose order, uneven filling of the orbitals or slight distortion can give a site a gradient or an asymmetry that the structure's symmetry forbids. Where it makes a site's atoms differ, the largest is given. An NQR line leaves out the hyperfine field of that order, which would split it.", "The remaining notes are on the crystal's structure and ground state.", "r²SCAN can give a metal moments that are too large, or that the real one lacks, and can choose the wrong order."], "caution": "Some of these results are doubtful; see the notes after them.", "structure": {"cell": {"a": 3.991, "c": 12.181}, "sites": [["La", "2a", 0, 0, 0], ["Mn", "2c", 0, 0.5, 0.25], ["Ru", "2d", 0, 0.5, 0.75], ["As", "4e", 0, 0, 0.3707]], "relaxed_in": "r²SCAN", "starting_structure": "a calculated one from the Alexandria database"}, "values": {"sites": {"La": {"Vzz_1e21_V_per_m2": -1.45, "asymmetry": 0.39, "isotope": "139La", "quadrupole_coupling_size_MHz": 7.23, "highest_NQR_line_MHz": 1.53}, "Mn": {"Vzz_1e21_V_per_m2": 3.08, "asymmetry": 0.18, "isotope": "55Mn", "quadrupole_coupling_size_MHz": 24.6, "highest_NQR_line_MHz": 7.32}, "Ru": {"Vzz_1e21_V_per_m2": 5.0, "asymmetry": 0.1, "isotope": "101Ru", "quadrupole_coupling_size_MHz": 55.6, "highest_NQR_line_MHz": 16.7}, "As": {"Vzz_1e21_V_per_m2": -6.05, "asymmetry": 0.57, "Vzz_axis": "at right angles to c", "isotope": "75As", "quadrupole_coupling_size_MHz": 45.5, "highest_NQR_line_MHz": 24.0}}}, "ground_state": {"method": "r²SCAN", "program": "dft", "energy_above_hull_meV_per_atom": 102, "magnetic_order": "antiferromagnetic"}, "notes_on_the_results": {"notes": ["By Löwdin's projections, As's p orbital along the axis of Vzz holds 1.34 electrons, and the two across it 1.22 each on average. These counts move charge from anions to cations, so they compare only between sites with like neighbours, and to about 0.03 electron. In our tests an imbalance of under 0.2 electron followed the gradient poorly.", "At La, Mn and Ru, a coarser mesh of k-points may change the gradient by up to a quarter, or by 0.04 × 10²¹ V/m² where it is small.", "The remaining notes are on the crystal's structure and ground state.", "In its magnetic order, a distortion strains the crystal by up to 0.3% and shifts atoms by up to 0.01 Å, which is averaged out in the structure that is given."]}, "run_times": {"this_property": ["r²SCAN single point with electric field gradients, 2 runs (10 atoms, spin-polarised): 76 s (972 k-points) and 2.5 min (2,304 k-points) on 16 vCPUs (AMD EPYC).", "r²SCAN single point (10 atoms, 480 k-points, spin-polarised): 54 s on 16 vCPUs (AMD EPYC).", "Together these used 75 vCPU-minutes."]}}